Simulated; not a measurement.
{"material": "amorphous SiO₂/largely crystalline HfO₂ with an oxide layer of 50% Be and 50% Ce", "family": "dipole layers between amorphous silica and largely crystalline hafnia", "design": {"dopant": "Be", "codopant": "Ce", "share": 50}, "added_cations_1e14_per_cm2": {"Be": 3.63, "Ce": 3.63}, "method": "Learned potentials made this structure. NEP89 quenched the two films, and PET-MAD relaxed them, and then, with every mass set to 25 u, melted the middle of the stack at 5000 K, held it at 3200 K for 4.5 ps, cooled it to 1400 K in 9 ps and then to 100 K, and relaxed it. r²SCAN at 500 eV (PAW, Γ point, dipole correction) then relaxed it for up to 12 steps, towards 0.12 eV/Å. Atoms tagged 0 stayed where the potentials put them, and those tagged 2 moved as one body. The undoped stacks' and crystalline oxides' values were calculated beforehand in the DFT code, with the same PAW files. A threshold shift is the vacuum step of a blank, which is the same stack with a layer of HfO₂, less this stack's.", "check_against_measurements": "This method missed its check: for six elements, differences between mean shifts were 0.32 V off, where 0.25 was allowed and predicting no change gives 0.44. That supports a large change's direction, and not its size. The other quantities are unchecked. No measured shift was compared for Be. No measured shift was compared for Ce.", "limits": "There is no silicon channel, gate metal or fixed charge, and the layer was put at the interface by hand. The potentials have no explicit long-range electrostatics. PET-MAD's energies favour large dipoles more than r²SCAN's do, so it probably exaggerates differences between layers. The slab's free faces can set its gap. The melt's height is fixed by an assumed volume for each oxide, which the added thickness mostly repeats.", "note": "This is one small glass. Its step scatters from glass to glass by 0.6 to 1.2 V, depending on the layer, so only the mean of many is a prediction. A state's shares are as the DFT code divides it among the atoms, and another division would give other shares.", "zero_of_the_shifts": "The blank only adds HfO₂ to HfO₂, which should shift nothing, yet its vacuum step lies 0.26 ± 0.05 V from that of the stack with no layer, for an unknown cause. So the zero of these shifts is unsure by about that much, and those from the blank were mostly more negative than the measured ones.", "threshold_shift_of_all_cells_V": {"mean": -0.338, "standard_error": 0.061, "cells": 125, "mean_from_the_stack_with_no_layer": -0.088}, "r2SCAN": {"vacuum_step_hafnia_less_silica_eV": -0.709, "slab_gap_eV": 0.869, "highest_filled_state_shares": {"O": 0.93, "Si": 0.0, "Hf": 0.05, "Be": 0.01, "Ce": 0.01}, "lowest_empty_state_shares": {"O": 0.03, "Si": 0.0, "Hf": 0.0, "Be": 0.0, "Ce": 0.97}, "threshold_shift_V": -0.687, "largest_force_left_eV_per_angstrom": 0.1, "dopants": {"Be": {"effective_coordination_number": 3.32, "oxygen_bond_angstrom": 1.569, "share_of_its_oxygens_on_Si": 0.69, "share_of_its_oxygens_on_Hf": 0.23}, "Ce": {"effective_coordination_number": 4.46, "oxygen_bond_angstrom": 2.2, "share_of_its_oxygens_on_Si": 0.44, "share_of_its_oxygens_on_Hf": 0.44}}, "Si_O_Si_bridges": 40, "oxygens_on_one_Si": 16, "O_O_bonds": 0}, "structure_from_the_learned_potentials": {"cell_angstrom": [10.5, 10.5, 29.0], "elements": "O O Si O Si O O O O O Si Si O O O O O O O Si O O Si O O O O O Si O O O O Si O Si O Si O O Si O O O Si O O O Si O Si Si Si Si Si O O O O O O O O O Si Si Si Si O Si O Si O O O Hf O O O O O O O Hf Hf O O O O O Hf Hf O O O O O O Hf Hf O O Hf O Hf O O Hf Hf O Hf Hf O O Hf O Hf O O Hf O O O O O O Hf O Hf O O Hf O O O Hf O Hf Hf O O Hf Hf O Be Ce O Ce O O O Ce O O O O Be O O Ce O Be Be O", "tags": "11101100100001111100010011001010101110101001101101000000001100000111111121221212111222211121221111211111122112211222122221212222112211121122211211111111111111111111", "positions_angstrom": [[10.438, 2.11, 13.248], [10.146, 4.615, 9.615], [1.401, 0.709, 9.551], [2.556, 7.418, 8.906], [9.126, 1.321, 12.663], [8.688, 1.897, 11.173], [2.048, 0.667, 8.079], [3.734, 3.728, 6.146], [1.353, 9.633, 10.022], [0.396, 8.59, 7.862], [4.088, 7.032, 8.556], [5.14, 9.681, 7.027], [4.251, 5.845, 7.469], [1.772, 0.69, 14.454], [4.356, 8.967, 11.628], [7.934, 1.757, 13.766], [0.112, 7.247, 10.018], [0.499, 5.505, 11.853], [7.866, 5.01, 7.757], [4.957, 4.532, 6.83], [5.914, 10.472, 8.229], [8.28, 10.499, 9.331], [1.022, 4.642, 8.72], [4.654, 8.32, 7.766], [8.023, 4.183, 12.932], [6.587, 9.015, 10.492], [7.579, 8.41, 8.057], [7.849, 2.363, 8.496], [9.705, 8.719, 16.142], [9.134, 9.117, 5.985], [8.917, 5.724, 18.207], [1.551, 3.405, 7.808], [7.105, 4.032, 10.155], [1.189, 8.236, 9.21], [5.509, 0.789, 11.678], [9.937, 5.894, 10.666], [6.657, 9.563, 13.152], [7.139, 3.821, 8.576], [2.763, 6.815, 11.661], [9.204, 5.132, 5.614], [2.045, 5.398, 11.383], [6.347, 9.361, 5.952], [3.873, 10.435, 6.354], [2.192, 4.985, 9.78], [5.822, 9.678, 11.76], [7.524, 7.031, 5.87], [8.797, 3.894, 15.392], [10.437, 1.422, 9.368], [2.306, 0.413, 6.496], [2.448, 1.545, 10.476], [7.704, 5.474, 6.208], [7.001, 9.549, 9.052], [0.225, 5.644, 6.001], [2.143, 3.384, 6.266], [7.676, 8.526, 6.432], [5.615, 3.677, 8.047], [6.231, 4.824, 5.802], [2.024, 1.841, 5.762], [4.789, 6.815, 9.997], [2.832, 4.164, 12.041], [0.423, 7.21, 5.545], [0.58, 5.734, 7.595], [1.295, 9.807, 5.83], [1.266, 4.502, 5.437], [0.193, 8.676, 6.27], [4.302, 7.346, 11.512], [7.292, 4.733, 11.602], [8.815, 1.485, 9.591], [8.384, 5.946, 11.165], [7.804, 3.333, 14.312], [8.887, 8.186, 17.526], [0.991, 2.123, 14.507], [9.17, 6.902, 21.728], [4.282, 9.694, 14.744], [7.42, 9.655, 23.502], [5.673, 8.366, 23.122], [3.921, 0.264, 19.843], [2.175, 4.382, 21.539], [3.912, 8.267, 19.858], [3.924, 1.972, 23.561], [3.948, 2.984, 19.76], [4.061, 2.349, 13.223], [2.0, 3.363, 14.514], [9.177, 3.124, 23.127], [0.422, 0.538, 22.028], [5.678, 4.374, 21.542], [0.426, 1.972, 23.556], [7.489, 8.319, 19.689], [0.425, 0.14, 19.801], [7.048, 5.726, 19.908], [9.171, 8.367, 23.121], [9.296, 9.278, 19.415], [3.918, 9.657, 23.496], [7.422, 7.215, 23.549], [0.662, 2.792, 19.294], [5.739, 0.378, 17.978], [3.958, 5.532, 19.873], [2.22, 0.574, 17.895], [7.422, 5.783, 22.022], [7.378, 1.634, 18.415], [7.299, 0.365, 19.985], [4.203, 1.554, 16.038], [5.689, 9.473, 19.457], [9.052, 2.699, 17.746], [2.194, 9.463, 19.372], [3.919, 7.217, 23.548], [3.922, 4.412, 23.494], [2.216, 4.218, 19.264], [0.188, 1.28, 17.842], [0.418, 9.658, 23.493], [3.921, 5.786, 22.022], [7.273, 6.875, 18.293], [5.662, 8.115, 17.897], [7.426, 1.97, 23.563], [3.923, 0.538, 22.034], [0.424, 4.413, 23.49], [3.998, 6.968, 18.354], [5.676, 9.625, 21.544], [2.173, 6.905, 21.724], [5.677, 3.121, 23.129], [2.175, 1.653, 21.74], [8.662, 8.951, 14.974], [5.672, 6.899, 21.732], [0.513, 8.15, 19.173], [2.17, 9.628, 21.538], [9.174, 4.378, 21.539], [2.175, 3.124, 23.124], [5.675, 1.65, 21.747], [4.038, 1.614, 18.228], [7.519, 3.165, 19.703], [9.173, 1.653, 21.743], [7.424, 0.536, 22.035], [2.325, 5.91, 17.93], [0.499, 5.414, 19.852], [4.092, 4.876, 14.206], [2.171, 8.369, 23.118], [6.266, 3.185, 14.902], [5.663, 4.221, 19.454], [0.421, 5.788, 22.017], [7.427, 4.411, 23.497], [9.166, 9.628, 21.542], [9.464, 4.068, 19.288], [0.339, 6.455, 17.744], [0.423, 7.217, 23.544], [5.026, 5.387, 13.081], [2.489, 9.81, 15.798], [5.208, 6.816, 12.696], [5.404, 0.893, 14.311], [9.19, 10.241, 12.702], [8.937, 0.278, 18.111], [5.719, 4.487, 12.037], [4.426, 3.874, 16.008], [5.534, 5.561, 17.747], [2.812, 8.519, 17.588], [0.21, 9.976, 16.546], [5.758, 2.889, 17.845], [9.852, 3.535, 16.434], [2.997, 3.341, 17.527], [0.317, 7.506, 16.012], [4.218, 2.499, 11.171], [0.264, 4.494, 17.348], [8.222, 9.466, 13.6], [3.083, 3.738, 13.526], [0.256, 2.188, 15.989]]}, "structure_after_r2SCAN": {"cell_angstrom": [10.5, 10.5, 29.0], "elements": "O O Si O Si O O O O O Si Si O O O O O O O Si O O Si O O O O O Si O O O O Si O Si O Si O O Si O O O Si O O O Si O Si Si Si Si Si O O O O O O O O O Si Si Si Si O Si O Si O O O Hf O O O O O O O Hf Hf O O O O O Hf Hf O O O O O O Hf Hf O O Hf O Hf O O Hf Hf O Hf Hf O O Hf O Hf O O Hf O O O O O O Hf O Hf O O Hf O O O Hf O Hf Hf O O Hf Hf O Be Ce O Ce O O O Ce O O O O Be O O Ce O Be Be O", "tags": "11101100100001111100010011001010101110101001101101000000001100000111111121221212111222211121221111211111122112211222122221212222112211121122211211111111111111111111", "positions_angstrom": [[10.381, 2.127, 13.205], [10.144, 4.608, 9.617], [1.385, 0.703, 9.542], [2.556, 7.418, 8.906], [9.066, 1.332, 12.643], [8.646, 1.917, 11.155], [2.048, 0.667, 8.079], [3.734, 3.728, 6.146], [1.351, 9.633, 10.024], [0.396, 8.59, 7.862], [4.088, 7.032, 8.556], [5.14, 9.681, 7.027], [4.251, 5.845, 7.469], [1.655, 0.636, 14.387], [4.289, 8.968, 11.587], [7.863, 1.752, 13.729], [0.111, 7.243, 10.014], [0.474, 5.517, 11.853], [7.866, 5.01, 7.757], [4.957, 4.532, 6.83], [5.914, 10.472, 8.229], [8.27, 10.495, 9.354], [1.022, 4.642, 8.72], [4.654, 8.32, 7.766], [7.913, 4.187, 12.925], [6.541, 9.0, 10.472], [7.579, 8.41, 8.057], [7.849, 2.363, 8.496], [9.514, 8.615, 16.053], [9.134, 9.117, 5.985], [8.691, 5.599, 18.07], [1.551, 3.405, 7.808], [7.083, 4.032, 10.147], [1.189, 8.236, 9.21], [5.427, 0.798, 11.546], [9.92, 5.895, 10.657], [6.562, 9.612, 13.095], [7.139, 3.821, 8.576], [2.76, 6.791, 11.682], [9.204, 5.132, 5.614], [2.015, 5.396, 11.379], [6.347, 9.361, 5.952], [3.873, 10.435, 6.354], [2.188, 4.993, 9.778], [5.745, 9.701, 11.696], [7.524, 7.031, 5.87], [8.703, 3.889, 15.341], [10.421, 1.409, 9.358], [2.306, 0.413, 6.496], [2.416, 1.568, 10.458], [7.704, 5.474, 6.208], [7.001, 9.549, 9.052], [0.225, 5.644, 6.001], [2.143, 3.384, 6.266], [7.676, 8.526, 6.432], [5.615, 3.677, 8.047], [6.231, 4.824, 5.802], [2.024, 1.841, 5.762], [4.777, 6.794, 10.002], [2.762, 4.134, 12.022], [0.423, 7.21, 5.545], [0.58, 5.734, 7.595], [1.295, 9.807, 5.83], [1.266, 4.502, 5.437], [0.193, 8.676, 6.27], [4.286, 7.344, 11.506], [7.248, 4.756, 11.578], [8.802, 1.484, 9.588], [8.365, 5.942, 11.15], [7.691, 3.312, 14.289], [8.69, 8.078, 17.419], [0.918, 2.091, 14.475], [8.938, 6.79, 21.622], [4.122, 9.68, 14.704], [7.188, 9.543, 23.396], [5.441, 8.254, 23.016], [3.697, 0.154, 19.727], [1.943, 4.27, 21.433], [3.675, 8.159, 19.761], [3.692, 1.86, 23.455], [3.709, 2.87, 19.66], [4.044, 2.358, 13.163], [1.982, 3.294, 14.492], [8.945, 3.011, 23.02], [0.19, 0.426, 21.922], [5.446, 4.262, 21.436], [0.194, 1.86, 23.449], [7.273, 8.205, 19.57], [0.21, 0.037, 19.683], [6.829, 5.614, 19.788], [8.939, 8.255, 23.015], [9.069, 9.181, 19.319], [3.686, 9.544, 23.39], [7.19, 7.102, 23.443], [0.42, 2.685, 19.241], [5.524, 0.278, 17.873], [3.731, 5.423, 19.766], [2.011, 0.471, 17.756], [7.19, 5.671, 21.916], [7.167, 1.534, 18.332], [7.083, 0.241, 19.872], [4.079, 1.554, 15.956], [5.468, 9.366, 19.351], [8.845, 2.6, 17.644], [1.976, 9.37, 19.266], [3.687, 7.104, 23.442], [3.69, 4.299, 23.388], [1.964, 4.119, 19.151], [-0.02, 1.187, 17.77], [0.186, 9.545, 23.387], [3.689, 5.673, 21.916], [7.061, 6.764, 18.188], [5.44, 8.001, 17.808], [7.194, 1.858, 23.457], [3.691, 0.426, 21.928], [0.192, 4.301, 23.384], [3.766, 6.867, 18.272], [5.444, 9.513, 21.438], [1.941, 6.792, 21.618], [5.445, 3.008, 23.023], [1.943, 1.54, 21.634], [8.491, 8.878, 14.877], [5.44, 6.786, 21.626], [0.293, 8.057, 19.062], [1.938, 9.516, 21.432], [8.943, 4.265, 21.433], [1.943, 3.012, 23.018], [5.443, 1.537, 21.641], [3.812, 1.514, 18.132], [7.295, 3.049, 19.619], [8.941, 1.541, 21.636], [7.192, 0.423, 21.929], [2.092, 5.84, 17.841], [0.255, 5.327, 19.755], [4.032, 4.87, 14.145], [1.939, 8.256, 23.012], [6.171, 3.132, 14.894], [5.426, 4.111, 19.371], [0.189, 5.675, 21.911], [7.195, 4.299, 23.391], [8.934, 9.516, 21.436], [9.233, 3.967, 19.206], [0.109, 6.365, 17.673], [0.191, 7.105, 23.438], [4.987, 5.419, 13.066], [2.203, 9.616, 15.662], [5.199, 6.862, 12.709], [5.258, 0.836, 14.315], [9.122, 10.251, 12.67], [8.721, 0.175, 18.008], [5.652, 4.556, 11.971], [4.273, 3.839, 15.983], [5.288, 5.437, 17.627], [2.606, 8.433, 17.474], [0.005, 9.886, 16.452], [5.54, 2.79, 17.782], [9.714, 3.456, 16.397], [2.792, 3.263, 17.439], [0.14, 7.42, 15.921], [4.189, 2.549, 11.121], [0.116, 4.374, 17.334], [8.121, 9.476, 13.524], [3.055, 3.711, 13.491], [0.136, 2.135, 15.924]]}, "run_times": ["melt and quench of 2 cells with the learned potential PET-MAD, 64 runs (164 atoms): 2,115 to 5,025 s each on 4 vCPUs (AMD EPYC, Intel Xeon).", "r²SCAN relaxation, 128 runs (164 atoms): 393 to 2,494 s each on 16 vCPUs (AMD EPYC, Intel Xeon).", "HSE06 single point, 4 runs (164 atoms): 397 to 763 s each on 16 vCPUs (AMD EPYC)."]}